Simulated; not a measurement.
{"title": "Selective deposition: binding and first reactions of MoCl₅ [molybdenum pentachloride] on amorphous HfO₂ with 6.7 OH per nm²", "notation": "A star marks what is bound to the surface.", "series": [{"series": "Selective deposition: MoCl₅ [molybdenum pentachloride] on each surface", "what_changes": "the surface"}, {"series": "Selective deposition: each precursor on amorphous HfO₂ with 6.7 OH per nm²", "what_changes": "the precursor"}], "method": {"slab": "The slab was cut from a glass that the learned potential PET-MAD-S 1.6 quenched from the melt, and that r²SCAN+rVV10 relaxed to zero stress. Its lower part is held, and carries three split water molecules. That potential placed the water, and annealed the slab, and r²SCAN+rVV10 then chose among several forms. For this record DFT relaxed all but the 49 held atoms of the slab's 105 (Hf₂₈H₁₄O₆₃), in a periodic cell of 11.05 by 10.82 Å at 92° (1.19 nm²) that is 32.5 Å high.", "dft": "Plane-wave PAW DFT, with a cutoff of 540 eV (around which the plane waves fade out), the Γ point alone, Gaussian smearing of 0.01 eV and a dipole correction. Each gas is one molecule in a box, at the same cutoff. Structures were converged on r²SCAN+rVV10's own forces, to 0.03 eV/Å unless a doubt says otherwise, by our optimiser, in which a learned potential only chooses the next point. Each energy is then a single point with a search for lower electronic states, magnetic ones included. The values in HSE06-D3(BJ), optB88-vdW, rev-vdW-DF2 and ωB97M-V are such single points on r²SCAN+rVV10's structures, and not those methods' own minima or saddles.", "search_for_poses": "Poses of the whole molecule were proposed by the learned potential PET-MAD-S 1.6.0 and another learned potential, from 208 starts and by brief heating. DFT relaxed 7 of the lowest. The bound state is the lowest that stayed whole, of those and of the reactions' own starts, and a lower one may exist.", "search_for_reactions": "The sorts of reaction were chosen by rule, from the molecule's groups and the face's sites. Each was searched with the potential PET-MAD (PET-MAD-S 1.6, learned from r²SCAN without spin), with D3(BJ) added, from many docked starts at a few sites of each kind and from the lowest poses, by climbing from half-made bonds and by driving them. A second search with a learned potential proposed further paths. DFT followed the likeliest paths of the likeliest sorts, going by their tops and by how firmly their products are held. A product is its own path's, and a lower one may lie at another site. A saddle has a negative curvature in DFT, and was followed down on both sides. No barrier was searched for between the gas, the bound state and a path's own start, unless its outcome or doubts say so. A lower path, or another reaction altogether, may exist.", "warnings": "The optimiser's points go through the program's interface for dynamics, which can warn of a trajectory's energy whenever the search jumps to an unrelated structure. A real change of electronic state at a given structure shows against its single point, and is then listed as a doubt.", "states": "All of these are r²SCAN+rVV10's, unless a key names another method. An atom's number is its place in the cell, and a bonded neighbour is any atom within about 1.3 times the sum of the covalent radii, which at a saddle can be a mere contact. Energies count from the surface before the step, with any arriving gas far away. An imaginary wavenumber is from DFT's curvature along a direction that the optimiser's model gave, so its size is a lower limit. Atoms' moments are Hirshfeld's. A slab's gap and edges are those of the whole thin slab at its k-points, surface states and underside included, so they aren't the material's own. Where a molecule has no bound empty level, its LUMO is a state of its box. The dipole is the whole cell's, and is positive where its positive end is on top. Lists of vibrations hold the other atoms still, and so can give a smaller imaginary one. Positions are those of the molecule and the atoms that hold it, with the vacuum along +z."}, "known_errors": ["This method's transition states missed our check against measurements: r²SCAN+rVV10 put 18 of 19, mostly of small molecules on silicon and metals, lower against the gas than experiments do, and was off by 0.38 eV on average (76% of their mean size, or 3.7 decades in a rate at 250 °C), and rev-vdW-DF2 by 0.30 eV (59%). A second check judged r²SCAN+rVV10's mean errors by pass marks that we fixed beforehand. Its measurements are mostly of small molecules, and its desorptions mostly of weakly bound ones, near 200 K. The 55 free-energy barriers to desorption from metals were 22% off, mostly too high, which passes, but is no better than guessing one value for all (rev-vdW-DF2 was 30% off, mostly too low, and misses). Without Au and Ag r²SCAN+rVV10's error is 32%, which would miss. The 31 on bare oxides and graphite were 18% off, which passes (rev-vdW-DF2 was 29% off, and misses). The 20 prefactors of desorption were 1.5 decades off, mostly too high, which only just passes, but is no better than guessing one value for all. The 16 free-energy barriers to a first reaction on metals were 26% off, mostly too low, which misses (rev-vdW-DF2 was 26% off, mostly too low, and misses). The 14 free-energy barriers to a layer's decomposition on metals were 51% off, mostly too high, which misses, and is no better than guessing one value for all (rev-vdW-DF2 was 50% off, and misses). The worst was four times too high, in a perfect layer that left its fragments no free site, and 3 more layers gave no value. The 10 chances that a precursor reacts at a collision were 4.2 decades off, too high in 8, which misses, and is no better than guessing one value for all (rev-vdW-DF2 was 4.0 decades off, too high in 8, and misses). About half of those references are our estimates from the dose that saturates a face, whereas the calculation is for its best site. The 12 chances that H₂ or CH₄ reacts at a collision with a metal were 1.6 decades off, too high in 12, which passes (rev-vdW-DF2 was 1.0 decades off, too high in 10, and passes). The 43 full layers' densities were 27% off, which misses. On metals the outcome was right for 42 of 43 molecules that react on heating, and 18 of 27 that leave whole, which misses. Another 5 of its slowest cases hadn't ended. No rate was checked for a precursor of Mo, Ru or Hf, on a native oxide, or for any precursor on a layer.", "In r²SCAN+rVV10, 39 bound states moved by 0.02 eV on average (1% of the binding), and by 0.2 eV at most. The tops of 34 fastest reactions moved by 0.11 eV (11% of the barrier): four were lower by 0.1 to 0.5 eV, and three were higher, the worst by 0.8 and 1.2 eV. Once a slower reaction's top fell by 0.5 eV, which made it the fastest. Both searches share their potentials and their rules for sites, so they can miss the same path.", "Outside the rates, energies are electronic ones, extrapolated to no smearing, with no zero-point, thermal or entropy terms and no spin–orbit coupling. They hold for this slab and coverage, and the slab's size wasn't varied for this case.", "The face is one ideal slab, without steps, defects or impurities other than any that its description names, and it carries one such molecule in each cell.", "These are calculated steps on ideal slabs, and no forecast of whether or where a film grows, even where the methods agree. A rule that we built on such steps called 22 of 50 published cases of selective deposition rightly (44%), where always saying “no selectivity” gets 25."], "doubts": ["This is one patch of 1.2 nm² of one glass, whose sites differ from each other and from other patches'.", "Some of these results are doubtful; see the notes after them."], "binding": {"value": {"quantity": "adsorption energy, which is negative where it binds. With its sign turned it's the barrier to desorption, if none lies in the way of adsorption", "eV": {"r²SCAN+rVV10": -2.93, "HSE06-D3(BJ)": -3.1, "optB88-vdW": -2.71, "rev-vdW-DF2": -2.46, "ωB97M-V": -3.12}, "agreement": "The slab's 5 methods with dispersion agree on the sign, and span 0.66 eV, or 23% of r²SCAN+rVV10's value."}, "relaxed_poses_above_the_lowest_in_r²SCAN+rVV10_eV": "0.00, 0.00, 0.28, 0.28, 0.76, 0.81, 0.98. These are the relaxations' own energies, before any search for a lower magnetic state.", "held_by": "1 bond between its Mo and the face's O, 2 bonds between its Cl and the face's Hf and 2 hydrogen bonds between its Cl and the face's H", "shortest_distances_Å": {"its Mo to the face's O": 1.77, "its Cl to the face's Hf": 2.7, "its Cl to the face's H": 2.26}, "its_most_stretched_bond": "Mo–Cl, by 14%", "states": {"the surface alone": {"bonded_neighbours_Å": {"Hf74": "O66 1.99, O51 2.01, O58 2.01, O72 2.13, O82 2.20, O77 2.26", "O77": "H105 0.98, Hf73 2.09, Hf74 2.26"}, "bader_charges_e": {"Hf74": 2.74, "O77": -1.33}, "gap_eV": {"r²SCAN+rVV10": 4.29, "HSE06-D3(BJ)": 5.31}, "band_edges_from_the_vacuum_eV": {"r²SCAN+rVV10": {"highest_filled": -5.69, "lowest_empty": -1.4}, "HSE06-D3(BJ)": {"highest_filled": -6.39, "lowest_empty": -1.07}}, "dipole_e_Å": 0.45}, "the free molecule": {"bonded_neighbours_Å": {"Mo106": "Cl111 2.22, Cl110 2.24, Cl107 2.24, Cl109 2.31, Cl108 2.31", "Cl108": "Mo106 2.31"}, "bader_charges_e": {"Mo106": 2.08, "Cl108": -0.46}, "moments_muB": {"molecule": 1.0, "Mo106": 0.79}, "homo_lumo_gap_eV": {"r²SCAN+rVV10": 0.49, "HSE06-D3(BJ)": 1.66}}, "the bound molecule": {"bonded_neighbours_Å": {"Hf74": "O51 1.96, O66 2.00, O58 2.05, O82 2.23, O72 2.27, O97 2.59, Cl108 2.70", "O77": "Mo106 1.77, Hf73 2.18", "Mo106": "O77 1.77, Cl111 2.30, Cl107 2.32, Cl109 2.35, Cl108 2.49, Cl110 2.55", "Cl108": "Mo106 2.49, Hf74 2.70"}, "bader_charges_e": {"Hf74": 2.69, "O77": -1.01, "Mo106": 2.25, "Cl108": -0.63, "sum over the atoms from the gas": -0.58}, "moments_muB": {"cell": 1.0, "Mo106": 0.83}, "gap_eV": {"r²SCAN+rVV10": 1.35, "HSE06-D3(BJ)": 2.43}, "dipole_e_Å": -0.09}}, "vibrations": {"method": "r²SCAN+rVV10, harmonic, with imaginary wavenumbers written as negative", "moving_atoms": "H2Cl5MoO2", "zero_point_energy_less_the_reactants_eV": 0.03, "wavenumbers_per_cm": [3617, 2709, 1675, 944, 815, 803, 450, 415, 395, 366, 353, 321, 288, 261, 248, 238, 218, 206, 180, 172, 156, 135, 125, 108, 103, 85, 72, 58, 48, 29]}, "positions_Å": "O51 3.80 2.80 14.65; O58 4.45 0.18 14.56; O66 6.47 1.80 15.06; O72 5.59 3.59 16.72; Hf73 7.90 0.22 15.21; Hf74 4.69 1.65 15.97; O77 6.54 -0.43 16.79; O82 3.35 -0.01 16.63; O97 2.97 3.29 17.02; Mo106 6.94 -0.29 18.50; Cl107 5.52 -1.89 19.40; Cl108 5.10 1.37 18.63; Cl109 8.78 -1.75 18.46; Cl110 8.45 1.51 17.53; Cl111 7.61 0.63 20.50"}, "notes_on_the_binding": ["HSE06-D3(BJ)'s values are less sure, since the program warned of the bound molecule (dispersion reference change)."], "reactions": [{"sort": "scission of its Mo–Cl bond", "reacting_bonds": {"where_the_path's_search_began": "with the molecule's Mo brought to an OH bonded to one Hf, and its Cl to a Hf atom bonded to six O, across the bond between those", "bonds_to_form": ["Mo106–O100", "Cl107–Hf71"], "bonds_to_break": ["Mo106–Cl107"], "bonds_free_to_break_or_stay": ["O100–Hf71"]}, "outcome": "One saddle was found on the path. At the path's start a proton had already moved. Driven back in DFT, that met no clear barrier.", "doubts": ["Some of these results are doubtful; see the notes after them."], "values": [{"quantity": "barrier, from the bound molecule to the highest saddle", "eV": {"r²SCAN+rVV10": 0.35, "HSE06-D3(BJ)": 0.2, "optB88-vdW": 0.35, "rev-vdW-DF2": 0.3, "ωB97M-V": 0.38}, "agreement": "The slab's 5 methods with dispersion span 0.18 eV, or 51% of r²SCAN+rVV10's value."}, {"quantity": "energy of the highest saddle, from the reactants apart", "eV": {"r²SCAN+rVV10": -2.58, "HSE06-D3(BJ)": -2.89, "optB88-vdW": -2.36, "rev-vdW-DF2": -2.16, "ωB97M-V": -2.74}, "agreement": "The slab's 5 methods with dispersion agree on the sign, and span 0.73 eV, or 28% of r²SCAN+rVV10's value."}, {"quantity": "reaction energy with all the products on the surface, from the reactants apart", "eV": {"r²SCAN+rVV10": -3.57, "HSE06-D3(BJ)": -4.03, "optB88-vdW": -3.34, "rev-vdW-DF2": -3.09, "ωB97M-V": -3.93}, "agreement": "The slab's 5 methods with dispersion agree on the sign, and span 0.94 eV, or 26% of r²SCAN+rVV10's value."}], "states": [{"state": "the path's start", "is": "a minimum", "energy_eV": -2.65, "lengths_Å": {"Mo106–O100": 1.76, "Cl107–Hf71": 4.42, "Mo106–Cl107": 2.6, "O100–Hf71": 2.08}, "bonded_neighbours_Å": {"Hf71": "O80 2.03, O56 2.05, O100 2.08, O70 2.10, O61 2.11, O67 2.16", "O100": "Mo106 1.76, Hf71 2.08", "Mo106": "O100 1.76, Cl110 2.30, Cl111 2.31, Cl109 2.40, Cl108 2.42, Cl107 2.60", "Cl107": "Mo106 2.60"}, "bader_charges_e": {"Hf71": 2.73, "O100": -1.01, "Mo106": 2.27, "Cl107": -0.67, "sum over the atoms from the gas": -0.57}, "moments_muB": {"cell": 1.0, "Mo106": 0.83}, "gap_eV": {"r²SCAN+rVV10": 1.37, "HSE06-D3(BJ)": 2.61}, "dipole_e_Å": -0.61, "other_bonds_since_the_reactants": "H101–O103 formed, and O100–H101 parted"}, {"state": "the saddle", "is": "a saddle", "energy_eV": -2.58, "lengths_Å": {"Mo106–O100": 1.74, "Cl107–Hf71": 3.58, "Mo106–Cl107": 2.7, "O100–Hf71": 2.15}, "angles_deg": {"Cl107–Mo106–O100": 75, "Hf71–O100–Mo106": 144, "Mo106–Cl107–Hf71": 71, "O100–Hf71–Cl107": 52}, "imaginary_wavenumber_per_cm": 43, "bonded_neighbours_Å": {"Hf71": "O80 2.03, O56 2.06, O70 2.10, O61 2.12, O67 2.14, O100 2.15", "O100": "Mo106 1.74, Hf71 2.15", "Mo106": "O100 1.74, Cl111 2.29, Cl110 2.30, Cl108 2.41, Cl109 2.42, Cl107 2.70", "Cl107": "Mo106 2.70"}, "bader_charges_e": {"Hf71": 2.73, "O100": -0.97, "Mo106": 2.25, "Cl107": -0.69, "sum over the atoms from the gas": -0.62}, "moments_muB": {"cell": 1.0, "Mo106": 0.83}, "gap_eV": {"r²SCAN+rVV10": 1.5, "HSE06-D3(BJ)": 2.75}, "dipole_e_Å": -0.51, "other_bonds_since_the_reactants": "Hf69–Cl109 and H101–O103 formed, and O100–H101 parted"}, {"state": "the path's end", "is": "a minimum", "energy_eV": -3.57, "lengths_Å": {"Mo106–O100": 1.67, "Cl107–Hf71": 2.56, "Mo106–Cl107": 4.3, "O100–Hf71": 2.47}, "bonded_neighbours_Å": {"Hf71": "O56 2.04, O80 2.04, O70 2.11, O61 2.17, O67 2.20, O100 2.47, Cl107 2.56", "O100": "Mo106 1.67, Hf71 2.47", "Mo106": "O100 1.67, Cl110 2.32, Cl109 2.32, Cl108 2.36, Cl111 2.38", "Cl107": "Hf71 2.56"}, "bader_charges_e": {"Hf71": 2.7, "O100": -0.84, "Mo106": 2.21, "Cl107": -0.7, "sum over the atoms from the gas": -0.74}, "moments_muB": {"cell": 1.0, "Mo106": 0.81}, "gap_eV": {"r²SCAN+rVV10": 1.81, "HSE06-D3(BJ)": 2.98}, "dipole_e_Å": -0.19, "other_bonds_since_the_reactants": "H101–O103 formed, and O100–H101 parted"}], "vibrations_at_its_top": {"method": "r²SCAN+rVV10, harmonic, with imaginary wavenumbers written as negative", "moving_atoms": "H3Cl5MoO2", "zero_point_energy_less_the_reactants_eV": 0.04, "wavenumbers_per_cm": [3303, 3261, 3127, 1657, 903, 884, 797, 750, 661, 564, 449, 394, 373, 337, 314, 304, 277, 266, 203, 194, 175, 169, 159, 149, 138, 118, 116, 97, 74, 54, 42, 25, -40]}, "positions_Å": {"the saddle": "O56 6.78 6.83 13.45; O61 8.27 4.71 14.77; O67 7.83 8.68 14.95; Hf69 10.18 8.63 14.86; O70 5.79 5.49 15.83; Hf71 7.51 6.60 15.36; O80 9.53 6.80 15.47; O100 7.92 6.27 17.44; Mo106 8.35 7.06 18.93; Cl107 5.99 8.17 18.20; Cl108 7.36 5.28 20.23; Cl109 9.40 8.89 17.75; Cl110 8.07 8.50 20.71; Cl111 10.42 6.19 19.36", "the path's end": "O56 6.78 6.86 13.49; O61 8.27 4.74 14.74; O67 7.92 8.73 14.88; O70 5.84 5.38 15.82; Hf71 7.48 6.64 15.40; O80 9.50 6.84 15.58; O100 8.15 5.37 17.41; Mo106 8.93 4.52 18.63; Cl107 6.49 7.85 17.42; Cl108 7.44 2.92 19.50; Cl109 11.10 5.28 18.94; Cl110 8.34 5.80 20.47; Cl111 9.86 2.73 17.38"}, "notes_on_the_results": {"doubts": ["By the path's start, O100–H101 parted too. The energies include that."]}}, {"sort": "exchange of its Cl with the face's O–H", "equation": "O–H* + MoCl₅ → O–MoCl₄* + HCl", "reacting_bonds": {"where_the_path's_search_began": "at an OH bonded to one Hf, with the proton of a neighbour, an OH bonded to one Hf", "bonds_to_form": ["H104–Cl107", "Mo106–O100"], "bonds_to_break": ["O103–H104"], "pairs_that_the_search_drew_together": ["H101–O103"], "bonds_free_to_break_or_stay": ["Mo106–Cl107", "O100–H101"]}, "outcome": "One saddle was found on the path. At the path's start a proton had already moved. Driven back in DFT, that met no clear barrier. The product has a lower form, which a learned potential found and DFT relaxed, and the way to it wasn't calculated.", "doubts": ["Some of these results are doubtful; see the notes after them."], "values": [{"quantity": "barrier, from the bound molecule to the highest saddle", "eV": {"r²SCAN+rVV10": 0.99, "HSE06-D3(BJ)": 0.74, "optB88-vdW": 0.83, "rev-vdW-DF2": 0.82, "ωB97M-V": 0.88}, "agreement": "The slab's 5 methods with dispersion span 0.25 eV, or 25% of r²SCAN+rVV10's value."}, {"quantity": "energy of the highest saddle, from the reactants apart", "eV": {"r²SCAN+rVV10": -1.94, "HSE06-D3(BJ)": -2.36, "optB88-vdW": -1.88, "rev-vdW-DF2": -1.63, "ωB97M-V": -2.24}, "agreement": "The slab's 5 methods with dispersion agree on the sign, and span 0.73 eV, or 38% of r²SCAN+rVV10's value."}, {"quantity": "reaction energy with all the products on the surface, from the reactants apart", "eV": {"r²SCAN+rVV10": -2.17, "HSE06-D3(BJ)": -2.58, "optB88-vdW": -2.12, "rev-vdW-DF2": -1.87, "ωB97M-V": -2.41}, "agreement": "The slab's 5 methods with dispersion agree on the sign, and span 0.71 eV, or 33% of r²SCAN+rVV10's value."}, {"quantity": "reaction energy with the by-product in the gas, from the reactants apart", "eV": {"r²SCAN+rVV10": -1.57, "HSE06-D3(BJ)": -1.96, "optB88-vdW": -1.49, "rev-vdW-DF2": -1.34, "ωB97M-V": -1.87}, "agreement": "The slab's 5 methods with dispersion agree on the sign, and span 0.62 eV, or 39% of r²SCAN+rVV10's value."}, {"quantity": "the same, with the product in its settled form", "eV": {"r²SCAN+rVV10": -2.19, "HSE06-D3(BJ)": -2.39, "optB88-vdW": -2.0, "rev-vdW-DF2": -1.84, "ωB97M-V": -2.46}, "agreement": "The slab's 5 methods with dispersion agree on the sign, and span 0.62 eV, or 28% of r²SCAN+rVV10's value."}, {"quantity": "desorption energy of the by-product, which includes the surface's relaxation afterwards, with no barrier searched for", "eV": {"r²SCAN+rVV10": 0.6, "HSE06-D3(BJ)": 0.62, "optB88-vdW": 0.63, "rev-vdW-DF2": 0.53, "ωB97M-V": 0.54}, "agreement": "The slab's 5 methods with dispersion agree on the sign, and span 0.10 eV, or 17% of r²SCAN+rVV10's value."}], "notes": ["HSE06-D3(BJ)'s values are less sure, since the program warned of the settled product (dispersion reference change)."], "states": [{"state": "the saddle", "is": "a saddle", "energy_eV": -1.94, "lengths_Å": {"H104–Cl107": 1.29, "Mo106–O100": 1.71, "O103–H104": 2.71, "H101–O103": 0.96, "Mo106–Cl107": 4.34, "O100–H101": 3.1}, "angles_deg": {"O103–H104–Cl107": 142, "Mo106–Cl107–H104": 52, "Cl107–Mo106–O100": 54, "H101–O100–Mo106": 82}, "imaginary_wavenumber_per_cm": 203, "bonded_neighbours_Å": {"O100": "Mo106 1.71, Hf71 2.19", "H101": "O103 0.96", "O103": "H101 0.96, Hf55 1.94", "H104": "Cl107 1.29", "Mo106": "O100 1.71, Cl111 2.29, Cl109 2.31, Cl110 2.32, Cl108 2.38", "Cl107": "H104 1.29"}, "bader_charges_e": {"O100": -0.95, "H101": 0.61, "O103": -1.27, "H104": 0.32, "Mo106": 2.22, "Cl107": -0.32}, "moments_muB": {"cell": 1.0, "Mo106": 0.8}, "gap_eV": {"r²SCAN+rVV10": 1.52, "HSE06-D3(BJ)": 2.78}, "dipole_e_Å": -0.18, "other_bonds_since_the_reactants": "O51–Hf55 parted"}, {"state": "the path's end", "is": "a minimum", "energy_eV": -2.17, "lengths_Å": {"H104–Cl107": 1.36, "Mo106–O100": 1.71, "O103–H104": 4.62, "H101–O103": 0.96, "Mo106–Cl107": 5.14, "O100–H101": 3.19}, "bonded_neighbours_Å": {"O100": "Mo106 1.71, Hf71 2.17", "H101": "O103 0.96", "O103": "H101 0.96, Hf55 1.92", "H104": "Cl107 1.36", "Mo106": "O100 1.71, Cl111 2.29, Cl109 2.31, Cl110 2.32, Cl108 2.37", "Cl107": "H104 1.36"}, "bader_charges_e": {"O100": -0.95, "H101": 0.61, "O103": -1.26, "H104": 0.42, "Mo106": 2.22, "Cl107": -0.48}, "moments_muB": {"cell": 1.0, "Mo106": 0.8}, "gap_eV": {"r²SCAN+rVV10": 1.53, "HSE06-D3(BJ)": 2.79}, "dipole_e_Å": -0.24, "other_bonds_since_the_reactants": "Hf24–O51 formed, and O51–Hf55 parted"}, {"state": "the surface after the step", "is": "a minimum", "lengths_Å": {"Mo106–O100": 1.71, "H101–O103": 0.96, "O100–H101": 3.18}, "bonded_neighbours_Å": {"O100": "Mo106 1.71, Hf71 2.19", "H101": "O103 0.96", "O103": "H101 0.96, Hf55 1.93", "Mo106": "O100 1.71, Cl111 2.30, Cl109 2.31, Cl110 2.31, Cl108 2.37"}, "bader_charges_e": {"O100": -0.94, "H101": 0.61, "O103": -1.27, "Mo106": 2.22}, "moments_muB": {"cell": 1.0, "Mo106": 0.8}, "gap_eV": {"r²SCAN+rVV10": 1.57, "HSE06-D3(BJ)": 2.84}, "band_edges_from_the_vacuum_eV": {"r²SCAN+rVV10": {"highest_filled": -6.32, "lowest_empty": -4.75}, "HSE06-D3(BJ)": {"highest_filled": -7.22, "lowest_empty": -4.38}}, "dipole_e_Å": -0.15, "other_bonds_since_the_reactants": "O51–Hf55 parted"}, {"state": "the settled product", "bonded_neighbours_Å": {"O100": "Mo106 1.75, Hf71 2.19", "H101": "O103 0.96", "O103": "H101 0.96, Mo106 2.12, Hf55 2.14", "Mo106": "O100 1.75, O103 2.12, Cl110 2.33, Cl109 2.34, Cl108 2.34, Cl111 2.53"}, "bader_charges_e": {"O100": -0.96, "H101": 0.6, "O103": -1.24, "Mo106": 2.32}, "moments_muB": {"cell": 1.0, "Mo106": 0.83}, "gap_eV": {"r²SCAN+rVV10": 1.47, "HSE06-D3(BJ)": 2.74}, "dipole_e_Å": -0.34}], "notes_on_the_results": {"doubts": ["By the path's end, Hf24–O51 formed too. The energies include that.", "At the saddle none of the step's own bonds is clearly forming or breaking: each is either well beyond a bond's length or little changed by the unstable mode, in which H104 moves most. So it's either a very loose saddle or that of another motion on the way, such as a group's turning. Values that rest on it are this path's, and a better path may lie lower."]}}], "rates": {"about": "Rates are by transition-state theory, from each named method's energies on r²SCAN+rVV10's structures, with a value for each temperature. The spread is the range of the methods' logarithms. rev-vdW-DF2 and optB88-vdW are close kin, so their agreement shows little. Gases are ideal, with their translation, rigid rotation, symmetry number and spin. Calculated vibrations are r²SCAN+rVV10's harmonic ones, of the whole molecule and of the surface's light atoms that it engages. A small imaginary one counts as real, and any under 50 cm⁻¹ is raised to that. Estimated vibrations come from a rule of ours, which turns a gas's rigid motions into soft vibrations and is fitted to calculated ones, so their prefactors are only typical ones. On 919 calculated states, most of them outside that fit, it misses the free energy's thermal part by 12% on average (about 13-fold in a rate at 280 °C), and by far more with bulky ligands, so it's shifted to match a like calculated state where there is one. Every site is taken to cover 0.2 nm², to match the calculated one, to ignore its neighbours and to trap each molecule that strikes it while it's empty. Desorption follows from that by detailed balance. “At once” marks a constant over kT/h, about 10¹³ s⁻¹, where this theory fails and no spread is given. A reaction's rate is how fast an unreacted site is converted for good, if that were its only reaction. A product can fall back until its by-product leaves, or until a further step uses it up, which is assumed to take a second. Only the time that a site spends unreacted is counted, so a rate can exceed that step's. The rate includes the wait for a molecule, so it can't exceed the collisions, and methods that all reach that limit may still differ on the barrier. Tunnelling, other conformers and a weakly bound molecule's free gliding are left out, so the spread isn't the whole error. These are single steps on an ideal face, and not rates of growth.", "celsius": [150, 250, 350, 450], "gas_pressure_Pa": 10, "log10_collisions_with_a_site_per_second": [4.2, 4.1, 4.1, 4.1], "the_whole_molecule": {"vibrations": "calculated", "entropy_of_adsorption_J_per_mol_K_at_250_C_and_1_bar": -193, "desorption": {"log10_prefactor_per_second_at_250_C": 18.0, "log10_rate_constant_per_second": {"r²SCAN+rVV10": [-15.7, -9.3, -4.9, -1.8], "rev-vdW-DF2": [-10.1, -4.7, -1.0, 1.6], "optB88-vdW": [-13.1, -7.1, -3.1, -0.2], "HSE06-D3(BJ)": [-17.7, -10.8, -6.2, -2.9], "ωB97M-V": [-17.9, -11.0, -6.4, -3.0], "spread": [7.8, 6.3, 5.4, 4.6]}}, "log10_share_of_sites_taken_if_it_did_not_react": {"r²SCAN+rVV10": [0.0, 0.0, 0.0, 0.0], "rev-vdW-DF2": [0.0, 0.0, 0.0, 0.0], "optB88-vdW": [0.0, 0.0, 0.0, 0.0], "HSE06-D3(BJ)": [0.0, 0.0, 0.0, 0.0], "ωB97M-V": [0.0, 0.0, 0.0, 0.0], "spread": [0.0, 0.0, 0.0, 0.0]}}, "reactions": [{"vibrations": "calculated", "over_its_transition_state_from_the_bound_molecule": {"log10_rate_constant_per_second": {"r²SCAN+rVV10": [7.8, 8.6, 9.1, 9.5], "rev-vdW-DF2": [8.5, 9.2, 9.6, 9.9], "optB88-vdW": [7.9, 8.7, 9.2, 9.6], "HSE06-D3(BJ)": [9.6, 10.1, 10.4], "ωB97M-V": [7.5, 8.4, 9.0, 9.4]}}, "log10_reverse_rate_constant_per_second": {"r²SCAN+rVV10": [0.4, 2.6, 4.1, 5.1], "rev-vdW-DF2": [1.1, 3.1, 4.5, 5.6], "optB88-vdW": [0.6, 2.7, 4.2, 5.3], "HSE06-D3(BJ)": [-1.4, 1.1, 2.9, 4.1], "ωB97M-V": [-2.0, 0.7, 2.5, 3.8], "spread": [3.1, 2.4, 2.0, 1.8]}, "log10_chance_that_a_colliding_molecule_reacts_before_it_leaves": {"r²SCAN+rVV10": [0.0, 0.0, 0.0, 0.0], "rev-vdW-DF2": [0.0, 0.0, 0.0, 0.0], "optB88-vdW": [0.0, 0.0, 0.0, 0.0], "HSE06-D3(BJ)": [0.0, 0.0, 0.0, 0.0], "ωB97M-V": [0.0, 0.0, 0.0, 0.0], "spread": [0.0, 0.0, 0.0, 0.0]}, "log10_rate_per_site_per_second_if_it_were_the_only_reaction": {"r²SCAN+rVV10": [4.2, 4.1, 4.1, 3.9], "rev-vdW-DF2": [4.2, 4.1, 4.1, 3.9], "optB88-vdW": [4.2, 4.1, 4.1, 3.9], "HSE06-D3(BJ)": [4.2, 4.1, 4.1, 4.1], "ωB97M-V": [4.2, 4.1, 4.1, 4.1], "spread": [0.0, 0.0, 0.0, 0.2]}}, {"equation": "O–H* + MoCl₅ → O–MoCl₄* + HCl", "vibrations": "calculated and estimated", "over_its_transition_state_from_the_bound_molecule": {"log10_rate_constant_per_second": {"rev-vdW-DF2": [2.9, 4.6, 5.8, 6.6], "optB88-vdW": [2.8, 4.6, 5.7, 6.6], "HSE06-D3(BJ)": [3.9, 5.4, 6.5, 7.2], "ωB97M-V": [2.2, 4.1, 5.3, 6.2]}}, "log10_reverse_rate_constant_per_second": {"r²SCAN+rVV10": [10.0, 10.6, 11.0, 11.3], "rev-vdW-DF2": [9.9, 10.5, 10.9, 11.2], "optB88-vdW": [9.9, 10.5, 10.9, 11.2], "HSE06-D3(BJ)": [10.1, 10.7, 11.0, 11.3], "ωB97M-V": [10.6, 11.1, 11.4, 11.7], "spread": [0.7, 0.6, 0.5, 0.5]}, "desorption_of_its_by_product": {"log10_rate_constant_per_second": {"rev-vdW-DF2": [11.3, 12.4, "at once"], "optB88-vdW": [10.2, 11.4, 12.3, 12.9], "HSE06-D3(BJ)": [10.3, 11.5, 12.4, 13.0], "ωB97M-V": [11.2, 12.3, 13.0, "at once"]}}, "log10_chance_that_a_colliding_molecule_reacts_before_it_leaves": {"r²SCAN+rVV10": [0.0, 0.0, 0.0, 0.0], "rev-vdW-DF2": [0.0, 0.0, 0.0, 0.0], "optB88-vdW": [0.0, 0.0, 0.0, 0.0], "HSE06-D3(BJ)": [0.0, 0.0, 0.0, 0.0], "ωB97M-V": [0.0, 0.0, 0.0, 0.0], "spread": [0.0, 0.0, 0.0, 0.0]}, "log10_rate_per_site_per_second_if_it_were_the_only_reaction": {"r²SCAN+rVV10": [0.7, 2.9, 3.9, 4.1], "rev-vdW-DF2": [2.8, 4.0, 4.1, 4.1], "optB88-vdW": [2.6, 4.0, 4.1, 4.1], "HSE06-D3(BJ)": [3.6, 4.1, 4.1, 4.1], "ωB97M-V": [2.1, 3.8, 4.1, 4.1], "spread": [2.9, 1.2, 0.2, 0.0]}}]}, "notes_on_the_results": {"doubts": ["The face has rearranged under the bound molecule, in that 1 of its Hf–O and 1 of its O–H bonds parted. The binding includes that, and no barrier to it was searched for.", "D3's coefficients for Mo switch near these structures, by a step of about 0.10 eV for each such atom, so HSE06-D3(BJ)'s values are less sure."]}, "run_times": ["placing of the adsorbate's starts, by geometry alone: 2 s on 4 vCPUs (AMD EPYC).", "relaxations with a learned potential, and not DFT, 2 runs (111 atoms): 2 to 31 s each on one shared H100.", "anneals by molecular dynamics, and relaxations with a learned potential, and not DFT, 3 runs (109 to 111 atoms): 29 to 52 s each on one shared H100.", "search for poses with the learned potential PET-MAD-S 1.6.0 and D3 (111 atoms): 962 s on 16 vCPUs (Intel Xeon).", "r²SCAN+rVV10 relaxation, with the learned potential PET-MAD choosing the steps, 13 runs (105 to 111 atoms): 46 to 310 s each on 16 vCPUs (AMD EPYC).", "r²SCAN+rVV10 single point, with a search for lower electronic states, 13 runs (105 to 111 atoms): 84 to 266 s each on 16 vCPUs (AMD EPYC, Intel Xeon).", "r²SCAN+rVV10 relaxation of a molecule in the DFT code, with the learned potential PET-MAD choosing the steps, 2 runs (2 to 6 atoms): 16 to 104 s each on 8 vCPUs (AMD EPYC).", "r²SCAN+rVV10 single point of a molecule in the DFT code, with a search for lower electronic states, 2 runs (2 to 6 atoms): 17 to 59 s each on 8 vCPUs (AMD EPYC).", "search for the step's paths with the learned potential PET-MAD and D3(BJ), 2 runs (111 atoms): 4,088 to 4,340 s each on 16 vCPUs (AMD EPYC).", "first guesses at the step's saddles with the learned potential PET-MAD and D3(BJ), 2 runs (111 atoms): 285 to 478 s each on 16 vCPUs (AMD EPYC, Intel Xeon).", "searches for saddles and their ends with a learned potential, and not DFT, 6 runs (111 atoms): 26 to 288 s each on one shared H100.", "turning groups about their bonds, with no energies, 2 runs: 2 s each on 4 vCPUs (AMD EPYC).", "checks of the proposed structures with the learned potential PET-MAD and D3(BJ), 2 runs (111 atoms): 211 to 1,199 s each on 8 vCPUs (AMD EPYC).", "r²SCAN+rVV10 search for saddles and their ends in the DFT code, with the learned potential PET-MAD choosing the steps, 6 runs (111 atoms): 2,157 to 17,960 s each on 16 vCPUs (AMD EPYC, Intel Xeon).", "rev-vdW-DF2 single point of a molecule in the DFT code, with a search for lower electronic states, 2 runs (2 to 6 atoms): 14 to 35 s each on 8 vCPUs (AMD EPYC).", "optB88-vdW single point of a molecule in the DFT code, with a search for lower electronic states, 2 runs (2 to 6 atoms): 14 to 36 s each on 8 vCPUs (AMD EPYC).", "HSE06-D3(BJ) single point of a molecule in the DFT code, with a search for lower electronic states (6 atoms): 16 s on one H200.", "ωB97M-V single point of a molecule in the DFT code, with a search for lower electronic states (6 atoms): 23 s on one H100.", "rev-vdW-DF2 single point, with a search for lower electronic states, 3 runs (105 to 111 atoms): 45 to 136 s each on 16 vCPUs (AMD EPYC).", "optB88-vdW single point, with a search for lower electronic states, 3 runs (105 to 111 atoms): 53 to 101 s each on 16 vCPUs (AMD EPYC).", "HSE06-D3(BJ) single point, with a search for lower electronic states, 3 runs (105 to 111 atoms): 22 to 24 s each on one H200.", "ωB97M-V single point, with a search for lower electronic states, 3 runs (105 to 111 atoms): 43 to 49 s each on one H200.", "rev-vdW-DF2 single points on 3 structures in the DFT code, with a search for lower electronic states (111 atoms): 265 s on 16 vCPUs (AMD EPYC).", "optB88-vdW single points on 3 structures in the DFT code, with a search for lower electronic states (111 atoms): 271 s on 16 vCPUs (AMD EPYC).", "HSE06-D3(BJ) single points on 3 structures in the DFT code, with a search for lower electronic states (111 atoms): 62 s on one H200.", "ωB97M-V single points on 3 structures in the DFT code, with a search for lower electronic states (111 atoms): 171 s on one H100.", "HSE06-D3(BJ) single point of a molecule in the DFT code, with a search for lower electronic states (2 atoms): 14 s on 8 vCPUs (AMD EPYC).", "ωB97M-V single point of a molecule in the DFT code, with a search for lower electronic states (2 atoms): 36 s on 8 vCPUs (AMD EPYC).", "rev-vdW-DF2 single points on 4 structures in the DFT code, with a search for lower electronic states (111 atoms): 373 s on 16 vCPUs (AMD EPYC).", "optB88-vdW single points on 4 structures in the DFT code, with a search for lower electronic states (111 atoms): 414 s on 16 vCPUs (AMD EPYC).", "HSE06-D3(BJ) single points on 4 structures in the DFT code, with a search for lower electronic states (111 atoms): 74 s on one H200.", "ωB97M-V single points on 4 structures in the DFT code, with a search for lower electronic states (111 atoms): 222 s on one H200.", "r²SCAN+rVV10 force constants by finite differences in the DFT code, 6 runs (105 to 111 atoms): 341 to 3,058 s each on 16 vCPUs (AMD EPYC, Intel Xeon).", "r²SCAN+rVV10 force constants by finite differences in the DFT code (6 atoms): 446 s on 8 vCPUs (AMD EPYC)."]}